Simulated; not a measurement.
{"formula": "Ti3Co2Pt", "space_group": "P4/mmm", "property": "Bader charges", "method": {"name": "r²SCAN, with Bader's analysis of the density", "program": "our DFT code", "known_error": "In our tests on over 100 crystals, our DFT code's and VASP's mean charges of an element differed by 0.01 e in the median, and by about 0.3 e at most, in perchlorates, where our DFT code's match a calculation with all the electrons."}, "notes": ["Sites are numbered by element in the order of the structure's list, and are given only where an element's atoms differ by 0.05 e or more.", "A Bader charge is not an oxidation state: in a salt it's usually smaller, and in an alloy it also counts how the atoms share the space.", "Our own script averages the atoms' charges, and gives any maximum of the density on a bond between two like atoms of a non-metal or metalloid to those atoms.", "Electrons between the atoms, as in an electride, count as an atom's unless the density has a maximum there.", "The values leave out spin–orbit coupling.", "The remaining notes are on the crystal's structure and ground state.", "r²SCAN puts the magnetic metals Cr, Fe and Co too low in energy beside many of their compounds, so one that has been made can seem unstable, most of all where that element is among its competing phases.", "r²SCAN can give a metal moments that are too large, or that the real one lacks, and can choose the wrong order."], "caution": "The crystal's structure or ground state is in some doubt; see the notes after the results.", "structure": {"cell": {"a": 3.076, "c": 9.015}, "sites": [["Ti", "1a", 0, 0, 0], ["Ti", "2g", 0, 0, 0.3209], ["Co", "2h", 0.5, 0.5, 0.1649], ["Pt", "1d", 0.5, 0.5, 0.5]], "relaxed_in": "r²SCAN", "starting_structure": "a calculated one from the Alexandria database"}, "values": {"mean_charges_e": {"Ti": 1.37, "Co": -1.23, "Pt": -1.66}, "charges_of_unlike_sites_e": {"Ti1": 1.3, "Ti2": 1.41}, "mean_basin_volumes_Å3": {"Ti": 9.9, "Co": 16.9, "Pt": 21.7}}, "ground_state": {"method": "r²SCAN", "program": "our DFT code", "energy_above_hull_meV_per_atom": 48, "magnetic_order": "ferromagnetic", "kind_of_order_is_decided_in_this_method": false}, "notes_on_the_results": {"notes": ["The remaining notes are on the crystal's structure and ground state.", "The crystal's relaxation moved far from the starting structure.", "The magnetic order is undecided, since the lowest states are too close to rank with confidence."]}, "run_times": {"this_property": ["Our DFT code, r²SCAN single point with Bader charges (6 atoms, 1,014 k-points, spin-polarised): 73 s on 4 vCPUs (AMD EPYC)."]}}